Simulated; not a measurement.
{"formula": "Li4TaNb3O12", "space_group": "R3", "property": "point defect", "of": {"defect": "O vacancy", "site": ["O", "9b", 0.0099, 0.3783, 0.4732]}, "method": {"name": "r²SCAN supercell at one k-point, searched from several starting structures in PBEsol, relaxed in VASP, given its energies by single points in our DFT code, corrected for its size, and set against HSE06's band edges, with VASP's changes of energy in a larger supercell of 220 atoms", "program": "VASP 6.6.1 for the supercells' structures, with our DFT code for their energies, our DFT code for the band edges and the permittivity, and pydefect 0.10.1 for the correction", "known_error": "Seven anion vacancies' levels were 0.6 eV from measured ones on average; formation energies were 0.5 eV off for Schottky and Frenkel pairs, nearly all in halides, and a like calculation of neutral oxygen vacancies was 0.8 eV off; those tests had no larger supercell. All those tests but the oxygen vacancies' had VASP's energies for the supercells, and not our DFT code's. The cells weren't relaxed again in our DFT code, which would usually change the energies only slightly. A capture's relaxation and emission peak are more sensitive to that."}, "notes": ["The remaining notes are on the crystal's structure and ground state.", "In a wide-gap oxide of Ti, V, Nb, Ta, Mo or W, the gap in r²SCAN is typically 0 to 15% below the measured edge of absorption, by our tests."], "caution": "Some of these results are doubtful; see the notes after them.", "structure": {"cell": {"a": 5.137, "c": 27.725}, "sites": [["Li", "3a", 0, 0, 0], ["Li", "3a", 0, 0, 0.248], ["Li", "3a", 0, 0, 0.4984], ["Li", "3a", 0, 0, 0.7486], ["Ta", "3a", 0, 0, 0.3573], ["Nb", "3a", 0, 0, 0.1076], ["Nb", "3a", 0, 0, 0.6077], ["Nb", "3a", 0, 0, 0.8577], ["O", "9b", 0.0099, 0.3783, 0.4732], ["O", "9b", 0.0105, 0.6318, 0.723], ["O", "9b", 0.0101, 0.6316, 0.2232], ["O", "9b", 0.0108, 0.3799, 0.9732]], "relaxed_in": "r²SCAN", "starting_structure": "an ordered model of a disordered alloy, made by putting other elements into a structure from the Materials Project or the Crystallography Open Database and relaxing it with the learned potential PET-OMat"}, "values": {"host_band_gap_eV": 5.03, "stable_charges": [2, 1, 0], "further_charges_may_be_stable": true, "transition_levels": [{"charges": "+2/+1", "above_valence_band_eV": 4.24, "below_conduction_band_eV": 0.79}, {"charges": "+1/0", "above_valence_band_eV": 4.49, "below_conduction_band_eV": 0.54}], "formation_energy_with_fermi_level_at_valence_band_top_eV": {"+2": -5.83, "+1": -1.59, "0": 2.89}, "formation_energy_with_fermi_level_in_mid_gap_eV": -0.8, "growth_for_these_energies": {"favours_the_defect": "most", "chemical_potentials_from_elements_at_0_K_eV": {"O": -3.55}, "in_equilibrium_with": ["solid LiTaO₃ from the Materials Project", "solid LiNbO₂ from the Materials Project"]}, "opposite_growth": {"chemical_potentials_from_elements_at_0_K_eV": {"O": -1.1}, "in_equilibrium_with": ["O₂ gas at 1000 K and 1 bar"], "adds_to_formation_energy_eV": 2.45}, "unpaired_electrons": {"+2": 0, "+1": 1, "0": 0}, "capture_of_a_carrier": {"charge_before": 1, "captures": "hole", "zero_phonon_line_eV": 4.24, "relaxation_energy_eV": 1.08, "mean_phonon_energy_meV": 67, "huang_rhys_factor": null, "classical_barrier_to_nonradiative_capture_eV": null, "emission_peak_if_radiative_eV": 3.16, "emission_width_at_300_K_eV": 0.68}}, "ground_state": {"method": "r²SCAN", "program": "our DFT code", "energy_above_hull_meV_per_atom": 1, "magnetic_order": "none"}, "notes_on_the_results": {"notes": ["Charges from +2 to 0 were calculated, in a supercell of 80 atoms whose images lie 10.3 Å apart. There, at one mean-value k-point, away from Γ, VASP relaxed 17 defect structures with PBEsol, and then, with r²SCAN, the best at each charge that the defect held. A relaxation stops, often at its first step in the second functional, once it is predicted to gain under 4 meV more in the first or 8 meV in the second, and that gain is counted. One that runs out of steps may have up to 50 meV left. The size correction (after Kumagai and Oba) uses a static permittivity of 26 to 41 by axis. Each of three sites of O had its own search through the charges. The numbers here are for the site O1, on which the defect costs least in r²SCAN, to within 0.1 eV, in mid-gap. Of the four sites that O has, only three were calculated.", "Aligned by the mean electrostatic potential, HSE06's valence-band top lies 0.72 eV below r²SCAN's, and its conduction-band bottom 0.37 eV above r²SCAN's, whose gap is 3.94 eV with the supercell's settings. These values leave out spin–orbit coupling, which narrows the ground state's gap by 0.05 eV. Unless it is said below, a deep level stays put while those edges move, so its depth changes by that edge's shift.", "The formation energies and levels are from single points in our DFT code with r²SCAN, at the same k-point, on the structures that VASP relaxed: the perfect cell's and the defect's at charges of +2, +1 and 0. The elements' energies are our DFT code's too, as the chemical potentials are. The structures, the spins, the orbitals that decide which states count, the changes in the larger supercell and the relaxation that follows a capture are VASP's. So are r²SCAN's own gap and band edges above, and the energy by which the perfect crystal traps a carrier, which therefore compares only roughly with the energies here. Any other structure's energy is VASP's, plus the two codes' difference at the nearest of those charges.", "With r²SCAN, VASP also relaxed the states that are stable or nearly so in a larger supercell, of 220 atoms whose images lie 13.6 Å apart, and corrected them likewise. That changed their energies by −0.06 eV at +2, −0.04 eV at +1 and −0.03 eV at 0. The results include those changes, while the structures, the relaxation that follows a capture and any other state's energy are the first cell's. Counting from the valence-band top, the first cell alone gave (+2/+1) at 4.21 eV; (+1/0) at 4.48 eV.", "At a charge of +2, its 2 nearest Nb (at first 1.88 to 2.12 Å away) move by 0.2 to 0.5 Å outwards, and its 2 nearest Li (at first 2.04 to 2.25 Å away) move about 0.25 Å outwards. At a charge of +1, with one unpaired electron and 58% of the atoms' spin on one Nb, its 2 nearest Nb (at first 1.88 to 2.12 Å away) move about 0.15 Å outwards, and its 2 nearest Li (at first 2.04 to 2.25 Å away) move about 0.15 Å outwards. At a charge of 0, its 2 nearest Nb (at first 1.88 to 2.12 Å away) move about 0.1 Å outwards, and its 2 nearest Li (at first 2.04 to 2.25 Å away) move about 0.1 Å outwards.", "These energies put the crystal 1 meV per atom above its competing phases of other formulas, which is within the functional's error, so it is taken as level with them, which narrows the chemical potentials' range or fixes them.", "At a charge of +1 the defect can capture a hole from the valence-band top, which frees 4.24 eV. The atoms then move, by 2.9 amu^½ Å in mass-weighted distance, and give 1.08 eV to phonons, so the emission peaks at 3.16 eV. Of that relaxation, 0.39 eV is the correction for the cell's size, mostly for the ions' polarisation beyond it. The motion and its forces are only those within the cell. By the forces that set off that motion, the phonons' mean energy is 67 meV. That makes the band 0.64 eV wide at half its height in the cold, and 0.68 eV at 300 K. The classical barrier to capture and the Huang–Rhys factor are too sensitive to the small forces that were left on the initial structure to be given. Any error in HSE06's gap passes into these energies. Stiff modes rule the phonons' mean energy, so a Huang–Rhys factor made from it would be a lower bound. The hole is taken from its band's edge, though by this method it first traps itself in this crystal, by 0.73 eV, which would lower the zero-phonon line by as much. In our tests in GaN, this method's emission peaks were 0.15 to 0.9 eV too low.", "No run was made at a negative charge, since the search stops where PBEsol shows no level of the defect's own for more electrons, so such a state isn't ruled out.", "The levels on the other sites are only for information, and are from r²SCAN's energies in the first supercell, counted from HSE06's valence-band top. On O2 it costs 0.18 eV more in mid-gap, and has (+2/+1) at 4.24 eV; (+1/0) not settled. On O4 it costs 0.17 eV more in mid-gap, and has (+2/+1) at 4.08 eV; (+1/0) not settled. So a lower state on another site may have been missed.", "O₂ is taken as no richer than at 1000 K and 1 bar, and all else is at 0 K. With the Fermi level less than 2.92 eV above the valence-band top its energy is below zero, so it would form until it had pushed the Fermi level back.", "An element's sites are numbered in the order in which the structure lists them. In such a compound of Nb and Ta, HSE06's gap may be too wide as well as too narrow, and the levels' depths err with it. The edges' error also passes into the formation energies of charged states, and of those with a shallow or localised carrier."]}, "run_times": {"this_property": ["Our DFT code, r²SCAN single point, 5 runs: from 5 s (20 atoms, 49 k-points) to 42 s (79 atoms, 1 k-point, spin-polarised, charged cell) on 4 vCPUs, summing to 1.8 min.", "Our DFT code, HSE06 single point with band energies (20 atoms, 32 k-points, bands at 6 k-points): 65 s on 16 vCPUs (AMD EPYC).", "Our DFT code, r²SCAN single point with band energies (20 atoms, 108 k-points, bands at 4 k-points): 17 s on 4 vCPUs (AMD EPYC).", "Our DFT code, r²SCAN DFPT Γ-point phonons, permittivity and Born charges with their ground state (20 atoms, 49 k-points, further k-points of its own for the field's response): 37 s on 16 vCPUs (AMD EPYC).", "pydefect, finite-size charge corrections, 27 runs: 2 to 3 s each on 4 vCPUs (AMD EPYC), summing to 56 s.", "Its runs, timed or not, include those on the perfect crystal, and any on an element, but not those behind its hull of competing phases."]}}